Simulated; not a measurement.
{"formula": "BaSnS2", "space_group": "Pmn2_1", "property": "relaxed structure and formation energy", "method": {"name": "r²SCAN+rVV10", "program": "dft"}, "notes": ["A learned potential took the relaxation's first steps, and DFT finished it. No distortion of lower symmetry was looked for, except any that an order of spins or orbitals brings, so the crystal may be unstable against one.", "The values with spin–orbit coupling rest on a further run, with no atom moved. All the others leave it out.", "The hull is built from a list of measured and predicted phases of these elements, in the same method. Most of those were relaxed by a learned potential and then loosely by DFT, which in a few left the potential's cell as it was.", "A label such as S1 counts that element's sites, in the structure's order.", "The formation energy is relative to bcc Ba, grey Sn and orthorhombic S₈."], "caution": "Some of these results are doubtful; see the notes after them.", "structure": {"cell": {"a": 4.239, "b": 11.808, "c": 4.549}, "sites": [["Ba", "2a", 0, 0.1425, 0], ["Sn", "2a", 0, 0.6285, 0.1316], ["S", "2a", 0, 0.3954, 0.2823], ["S", "2a", 0, 0.8749, 0.9914]], "relaxed_in": "r²SCAN+rVV10", "before_relaxation": {"source": "a calculated one from the Open Quantum Materials Database", "space_group": "Pmn2_1", "cell": {"a": 4.317, "b": 12.137, "c": 4.562}, "sites": [["Ba", "2a", 0, 0.1374, 0], ["Sn", "2a", 0, 0.6238, 0.0652], ["S", "2a", 0, 0.3908, 0.1987], ["S", "2a", 0, 0.8728, 0.9929]]}}, "values": {"formation_energy_eV_per_atom": -1.425, "energy_above_hull_meV_per_atom": 106, "cohesive_energy_eV_per_atom": 4.39, "band_gap_eV": 1.05, "gap_is_direct": true, "least_direct_gap_eV": 1.05, "density_g_per_cm3": 4.67, "volume_Å3_per_atom": 28.46, "magnetic_order": "none", "formation_energy_with_spin_orbit_eV_per_atom": -1.42, "band_gap_with_spin_orbit_eV": 1.03, "least_direct_gap_with_spin_orbit_eV": 1.03, "dimensions_of_bonding": 3, "is_polar": true, "nearest_neighbours_Å": {"Sn–S": 2.66, "Ba–S": 3.09}, "neighbours": {"Ba": "6 S at 3.09 to 3.25 Å [BaS₆ octahedron, angles 77 to 111°]", "Sn": "4 S (2 at 2.66, 1 at 2.84 and 1 at 2.98 Å) [SnS₄, with angles of 89, 92, 105 and 178°]", "S1": "3 Sn (2 at 2.66 and 1 at 2.84 Å) and 1 Ba at 3.25 Å", "S2": "1 Sn at 2.98 Å and 5 Ba (2 at 3.09, 2 at 3.14 and 1 at 3.16 Å)"}, "shortest_distances_of_other_pairs_Å": {"Ba–Sn": 3.82}, "lowest_mixture_of_other_formulas": [{"formula": "BaSn2S3", "space_group": "P2_1/m", "share_of_atoms": 0.75, "formation_energy_eV_per_atom": -1.204, "structure_is_from": "the Materials Project"}, {"formula": "BaS", "space_group": "Fm-3m", "share_of_atoms": 0.25, "formation_energy_eV_per_atom": -2.448, "structure_is_from": "the Materials Project"}], "energy_above_that_mixture_meV_per_atom": 90}, "measured": ["Measured on BaSnS2 (monoclinic, P21/c): band gap 2.4 eV.", "Measured on BaSnS2 (orthorhombic): density 4.612 g/cm³ (calculated from X-ray cell).", "Measured on BaSnS2 (monoclinic, P21/c): density 4.6298 g/cm³ (X-ray density).", "Measured on BaSnS2 (monoclinic, P21/c): density 4.65 g/cm³ (calculated from X-ray cell).", "Measured on BaSnS2 (P21/c): volume 28.57 Å³/atom (diffraction)."], "notes_on_the_results": {"notes": ["Through its 6 S, Ba shares edges with 8 Ba and 2 Sn, and corners with 4 Ba (Ba–S–Ba 172°) and 4 Sn. Through its 4 S, Sn shares edges with 2 Ba, and corners with 4 Ba and 6 Sn (Sn–S–Sn 104 to 105°).", "The crystal lies 106 meV per atom above another structure of this formula, a measured one (COD 2106986) in space group P2_1/c. That structure has a formation energy of −1.530 eV per atom and 28.8 Å³ per atom, and is listed with 16 atoms in its primitive cell. On its own mesh of k-points, that structure's gap is 2.0 eV in r²SCAN+rVV10.", "No moments survive from a start with parallel spins.", "The band gap is direct, at a point near k = (0, 0.48, 0.42). Here k is in the reciprocal axes of the conventional cell.", "At its size, the gap in r²SCAN+rVV10 is typically 20 to 40% too narrow, by our tests, and can be under half the real one."], "on_the_method": {"known_error": "On compounds with a large volume per atom in our tests, it missed measured formation enthalpies by 0.06 eV per atom and volumes by 1.7% on average. Its competing phases and elements may have used any of our builds. Put on one zero, their energies agreed within 0.13 meV per atom in nine of ten, but about one magnetic run in fifty ended in another state."}}, "run_times": {"relaxation_and_ground_state": ["The learned potential PET-MAD, first guess at the structure, which DFT may not use (8 atoms): 12 s on 4 vCPUs (AMD EPYC).", "r²SCAN+rVV10 single point, 3 runs (8 atoms): from 9 s (32 k-points) to 28 s (36 k-points, spin-polarised) on 4 vCPUs (Intel Xeon), summing to 63 s.", "r²SCAN+rVV10 relaxation (8 atoms, 36 k-points, 10 steps): 42 s on 4 vCPUs (Intel Xeon).", "r²SCAN+rVV10 single point with band energies (8 atoms, 36 k-points, bands at 85 k-points): 10 s on 16 vCPUs (Intel Xeon).", "r²SCAN+rVV10 single point with band energies, 2 runs (8 atoms, 36 k-points): 11 s (bands at 12 k-points) and 17 s (bands at 30 k-points) on 4 vCPUs (Intel Xeon).", "r²SCAN+rVV10+SOC single point with band energies (8 atoms, 32 k-points, bands at 13 k-points): 10 s on 16 vCPUs (Intel Xeon).", "Together these used 15 vCPU-minutes."]}}